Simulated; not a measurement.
{"material": "NbCrN on c-BN(001)", "family": "contacts to nitride semiconductors", "design": {"semiconductor": "c-BN", "face": "(001)", "contact": "NbCrN"}, "name": "NbCrN on c-BN(001)", "semiconductor": "c-BN", "semiconductor_face": "(001)", "contact": "NbCrN", "contact_structure": "relaxed from COD 1528599", "contact_space_group": "P4/nmm", "spin": "none, so any magnetic order is left out", "terminating_element": null, "segregated_element": null, "method": "Periodic cells of alternating semiconductor and contact, each with two interfaces and its own orientation of the contact, which takes the strain. The learned potential PET-MAD chose each cell's endings and arrangement. Our DFT code then relaxed all but the semiconductor's middle in r²SCAN (PAW, 480 eV). A barrier joins r²SCAN's Fermi level to the bulk's HSE06 band edges through the electrostatic potential in that middle, with spin–orbit coupling in the valence edge. It and the interface energy are means of the cell's two interfaces. The interface energy is against the bulk semiconductor and the strained contact, whose strain energy is the learned potential's, at the chemical potentials given, which are in the middle of any range that is left free, and against the pure element for any added atoms. That with no reservoir has each cell at the potentials that favour it least, of those that the two crystals allow. A relaxation has settled once its forces are under 0.12 eV/Å and the next step promises under 0.03 eV, or once they are under 0.35 eV/Å and two steps have gained under 0.03 eV.", "check_against_measurements": {"summary": "This method failed its comparison with measurements on such contacts. Against published electron barriers of 13 contacts on GaN and AlN, it was 1.16 eV off (root mean square), though studies of n-type and p-type layers differ by more than that among themselves. Within one study, the difference between two contacts was 1.00 eV off, which is worse than the 0.42 eV of predicting none. AlGaN₂, BN, most compounds and interface energies are unchecked. That comparison came before the search was made to favour stoichiometric faces, and a rerun of most of its cases was still worse than predicting none. The calculated gaps of GaN and AlN are 3.15 and 5.61 eV, against a measured 3.43 (Liu et al., MRS Proceedings) and 6.02 (Physical Review B 82, 075208, 2010). So these values are this method's, and aren't known to be a real contact's.", "properties": {}}, "notes": ["with one cell, the barrier is that of the arrangement found, and another search could give a different one", "every interface is clean and at 0 K; the search lets the outer 3 to 4 Å of each crystal mix, which for a reactive metal can take up most or all of the contact, as that may be only 11 Å thick", "the search is short and can miss the lowest arrangement, and the barriers have no image lowering or band bending", "the k-mesh is shifted to leave out the zone's centre, so states at a band's very edge aren't sampled; a negative barrier means that the Fermi level lies in the band, and its size is rough", "VASP supplied the band edges' small steps from the k-mesh to the true extrema, and the spin–orbit shift"], "electron_barrier_eV": 4.14, "hole_barrier_eV": 1.64, "hse06_band_gap_eV": 5.78, "interface_energy_J_per_m2": 1.76, "interface_energy_with_no_reservoir_J_per_m2": 4.72, "values_are": "means over the cells", "cells_without_a_result": 0, "barrier_standard_error_eV": 0.27, "barrier_standard_error_is": "from the 0.27 eV by which such a contact's cells usually scatter", "chemical_potentials_against_the_elements_eV": {"B": -1.32, "N": -1.32, "Nb": -0.68, "Cr": -0.68}, "cells": [{"contact_face": "(001)", "contact_strains_percent": [-5.1, -5.1], "area_angstrom2": 32.6, "formula": "B45Cr16N74Nb24", "electron_barrier_eV": 4.14, "hole_barrier_eV": 1.64, "interface_energy_J_per_m2": 1.76, "k_mesh": [6, 6, 1], "largest_force_eV_per_angstrom": 0.287, "relaxation_settled": true, "thickest_mixed_layer_angstrom": 0.0, "contact_atoms": 64, "contact_atoms_over_3.6_angstrom_from_the_semiconductors": 48, "structure_from_the_learned_potential": {"lattice_angstrom": [[2.555, 5.11, 0.0], [-5.11, 2.555, 0.0], [-1.904, -1.906, 38.114]], "species": ["Nb", "Nb", "Nb", "Nb", "N", "N", "N", "N", "N", "N", "N", "N", "Nb", "Nb", "Nb", "Nb", "N", "N", "N", "N", "N", "B", "B", "B", "B", "B", "N", "N", "N", "N", "N", "B", "B", "B", "B", "B", "N", "N", "N", "N", "N", "B", "B", "B", "B", "B", "N", "N", "N", "N", "N", "B", "B", "B", "B", "B", "N", "N", "N", "N", "N", "B", "B", "B", "B", "B", "N", "N", "N", "N", "N", "B", "B", "B", "B", "B", "N", "N", "N", "N", "N", "B", "B", "B", "B", "B", "N", "N", "N", "N", "N", "B", "B", "B", "B", "B", "N", "N", "N", "N", "N", "B", "B", "B", "B", "B", "N", "N", "N", "N", "N", "Nb", "Nb", "Nb", "Nb", "N", "N", "N", "N", "N", "N", "N", "N", "Nb", "Nb", "Nb", "Nb", "Cr", "Cr", "Cr", "Cr", "Cr", "Cr", "Cr", "Cr", "Nb", "Nb", "Nb", "Nb", "N", "N", "N", "N", "N", "N", "N", "N", "Nb", "Nb", "Nb", "Nb", "Cr", "Cr", "Cr", "Cr", "Cr", "Cr", "Cr", "Cr"], "cartesian_positions_angstrom": [[-1.913, 3.194, -12.784], [1.899, 4.456, -12.782], [-0.639, 5.728, -12.782], [0.624, 1.92, -12.781], [-0.007, 3.824, -12.605], [-2.562, 5.101, -12.551], [-1.285, 1.269, -12.549], [-3.839, 2.546, -12.507], [0.563, 1.957, -10.476], [-0.578, 5.699, -10.479], [-1.909, 3.257, -10.459], [1.895, 4.401, -10.459], [-3.838, 2.551, -10.089], [-1.284, 1.274, -9.767], [-2.564, 5.107, -9.724], [-0.01, 3.832, -9.471], [-3.836, 2.543, -8.149], [-1.171, 2.516, -8.099], [1.161, 5.15, -8.098], [-1.323, 5.026, -8.079], [-3.798, 5.185, -8.08], [2.527, 5.085, -7.271], [-2.536, 2.568, -7.266], [0.036, 2.524, -7.208], [-0.045, 5.129, -7.204], [-2.559, 5.106, -7.197], [-2.578, 1.289, -6.309], [-2.557, 6.393, -6.306], [0.008, 1.253, -6.313], [-2.56, 3.82, -6.308], [-0.008, 3.823, -6.281], [-1.283, 1.272, -5.419], [-1.288, 6.404, -5.405], [-3.83, 3.811, -5.412], [-1.282, 3.824, -5.403], [1.271, 3.835, -5.404], [-1.276, 2.545, -4.513], [1.277, 5.112, -4.506], [1.275, 2.545, -4.514], [-1.285, 5.111, -4.514], [-3.831, 2.555, -4.496], [-0.005, 5.112, -3.616], [-2.549, 2.553, -3.609], [-2.559, 5.11, -3.615], [0.0, 0.002, -3.607], [-0.001, 2.553, -3.613], [0.0, 6.387, -2.71], [-2.555, 3.832, -2.71], [-2.555, 6.387, -2.71], [0.0, 1.278, -2.71], [0.0, 3.832, -2.71], [1.278, 3.832, -1.807], [-1.278, 1.278, -1.807], [-1.278, 3.832, -1.807], [-1.278, 6.387, -1.807], [-3.832, 3.832, -1.807], [1.278, 5.11, -0.903], [-1.278, 2.555, -0.903], [-1.278, 5.11, -0.903], [-3.832, 2.555, -0.903], [-3.832, 5.11, -0.903], [-2.555, 5.11, 0.0], [0.0, 0.0, 0.0], [0.0, 2.555, 0.0], [0.0, 5.11, 0.0], [-2.555, 2.555, 0.0], [-2.555, 6.387, 0.903], [0.0, 1.278, 0.903], [0.0, 3.832, 0.903], [0.0, 6.387, 0.903], [-2.555, 3.832, 0.903], [-1.278, 3.832, 1.807], [-1.278, 6.387, 1.807], [-3.832, 3.832, 1.807], [1.278, 3.832, 1.807], [-1.278, 1.278, 1.807], [-1.278, 5.11, 2.71], [-3.832, 2.555, 2.71], [-3.832, 5.11, 2.71], [1.278, 5.11, 2.71], [-1.278, 2.555, 2.71], [0.001, 2.557, 3.614], [-0.001, 5.106, 3.614], [-2.556, 2.557, 3.612], [-2.553, 5.114, 3.612], [0.003, -0.0, 3.615], [-2.555, 3.836, 4.509], [-0.004, 3.829, 4.518], [-2.556, 6.39, 4.521], [-0.004, 6.385, 4.513], [0.001, 1.28, 4.515], [-1.292, 3.834, 5.42], [-3.818, 3.84, 5.417], [-1.282, 1.278, 5.416], [1.278, 3.838, 5.417], [-1.277, 6.388, 5.427], [1.275, 5.112, 6.297], [-3.819, 5.109, 6.321], [-1.289, 2.563, 6.319], [-3.811, 2.571, 6.322], [-1.306, 5.1, 6.326], [0.0, 2.558, 7.209], [-5.081, 2.599, 7.222], [-0.032, 5.068, 7.221], [-2.576, 5.136, 7.29], [-2.536, 2.537, 7.285], [0.067, 3.791, 8.097], [-0.076, 1.325, 8.095], [-2.51, 6.499, 8.114], [-0.043, 6.282, 8.111], [-2.561, 3.834, 8.166], [1.277, 5.116, 9.472], [-0.001, 2.561, 9.737], [-1.28, 6.39, 9.782], [-2.556, 3.837, 10.11], [-1.85, 1.905, 10.468], [-3.262, 5.769, 10.468], [-0.592, 4.543, 10.488], [-4.518, 3.13, 10.488], [-2.555, 3.836, 12.523], [-1.278, 6.39, 12.56], [-0.001, 2.558, 12.567], [1.277, 5.113, 12.621], [-4.484, 3.19, 12.799], [-0.626, 4.482, 12.801], [-3.202, 5.762, 12.8], [-1.909, 1.91, 12.801], [0.003, 2.56, 14.629], [-2.553, 3.838, 14.595], [1.28, 5.116, 14.659], [-1.275, 6.393, 14.624], [-3.19, 5.75, 15.915], [-0.639, 4.474, 15.915], [-4.465, 3.199, 15.915], [-1.915, 1.923, 15.915], [0.002, 2.558, 17.666], [-2.553, 3.836, 17.662], [1.279, 5.113, 17.671], [-1.276, 6.391, 17.665], [-3.192, 5.751, 18.039], [-0.637, 4.474, 18.038], [-4.469, 3.197, 18.038], [-1.914, 1.92, 18.037], [0.001, 2.558, 20.091], [-2.554, 3.836, 20.09], [1.279, 5.112, 20.091], [-1.277, 6.39, 20.091], [-3.192, 5.752, 20.468], [-0.638, 4.474, 20.465], [-4.469, 3.197, 20.465], [-1.915, 1.92, 20.46], [0.007, 2.56, 22.215], [-2.552, 3.84, 22.215], [1.283, 5.11, 22.215], [-1.276, 6.39, 22.214], [-3.189, 5.752, 23.532], [-0.633, 4.475, 23.504], [-4.467, 3.197, 23.501], [-1.911, 1.92, 23.471]]}, "structure_relaxed_in_r2scan": {"lattice_angstrom": [[2.555, 5.11, 0.0], [-5.11, 2.555, 0.0], [-1.912, -1.913, 38.038]], "species": ["Nb", "Nb", "Nb", "Nb", "N", "N", "N", "N", "N", "N", "N", "N", "Nb", "Nb", "Nb", "Nb", "N", "N", "N", "N", "N", "B", "B", "B", "B", "B", "N", "N", "N", "N", "N", "B", "B", "B", "B", "B", "N", "N", "N", "N", "N", "B", "B", "B", "B", "B", "N", "N", "N", "N", "N", "B", "B", "B", "B", "B", "N", "N", "N", "N", "N", "B", "B", "B", "B", "B", "N", "N", "N", "N", "N", "B", "B", "B", "B", "B", "N", "N", "N", "N", "N", "B", "B", "B", "B", "B", "N", "N", "N", "N", "N", "B", "B", "B", "B", "B", "N", "N", "N", "N", "N", "B", "B", "B", "B", "B", "N", "N", "N", "N", "N", "Nb", "Nb", "Nb", "Nb", "N", "N", "N", "N", "N", "N", "N", "N", "Nb", "Nb", "Nb", "Nb", "Cr", "Cr", "Cr", "Cr", "Cr", "Cr", "Cr", "Cr", "Nb", "Nb", "Nb", "Nb", "N", "N", "N", "N", "N", "N", "N", "N", "Nb", "Nb", "Nb", "Nb", "Cr", "Cr", "Cr", "Cr", "Cr", "Cr", "Cr", "Cr"], "cartesian_positions_angstrom": [[-1.916, 3.197, -12.76], [1.908, 4.464, -12.76], [-0.636, 5.739, -12.76], [0.628, 1.922, -12.76], [-0.004, 3.83, -12.607], [-2.559, 5.108, -12.531], [-1.281, 1.275, -12.561], [-3.836, 2.553, -12.505], [0.558, 1.972, -10.487], [-0.565, 5.69, -10.488], [-1.9, 3.25, -10.486], [1.892, 4.411, -10.488], [-3.838, 2.554, -9.961], [-1.28, 1.276, -9.764], [-2.56, 5.108, -9.797], [-0.005, 3.833, -9.496], [-3.833, 2.555, -8.106], [-1.17, 2.539, -8.121], [1.17, 5.128, -8.12], [-1.33, 5.054, -8.126], [-3.779, 5.168, -8.126], [2.515, 5.086, -7.249], [-2.516, 2.577, -7.25], [0.043, 2.52, -7.224], [-0.041, 5.143, -7.222], [-2.554, 5.111, -7.213], [-2.557, 1.299, -6.322], [-2.553, 6.394, -6.315], [0.016, 1.256, -6.324], [-2.551, 3.825, -6.316], [-0.002, 3.83, -6.307], [-1.272, 1.274, -5.422], [-1.277, 6.407, -5.423], [-3.825, 3.818, -5.419], [-1.269, 3.829, -5.414], [1.27, 3.835, -5.418], [-1.281, 2.551, -4.514], [1.275, 5.109, -4.512], [1.277, 2.551, -4.518], [-1.275, 5.118, -4.524], [-3.837, 2.556, -4.507], [-0.003, 5.111, -3.615], [-2.558, 2.554, -3.612], [-2.551, 5.111, -3.62], [-0.004, 0.0, -3.61], [-0.001, 2.554, -3.616], [0.0, 6.387, -2.71], [-2.555, 3.832, -2.71], [-2.555, 6.387, -2.71], [0.0, 1.278, -2.71], [0.0, 3.832, -2.71], [1.278, 3.832, -1.807], [-1.278, 1.278, -1.807], [-1.278, 3.832, -1.807], [-1.278, 6.387, -1.807], [-3.832, 3.832, -1.807], [1.278, 5.11, -0.903], [-1.278, 2.555, -0.903], [-1.278, 5.11, -0.903], [-3.832, 2.555, -0.903], [-3.832, 5.11, -0.903], [-2.555, 5.11, 0.0], [0.0, 0.0, 0.0], [0.0, 2.555, 0.0], [0.0, 5.11, 0.0], [-2.555, 2.555, 0.0], [-2.555, 6.387, 0.903], [0.0, 1.278, 0.903], [0.0, 3.832, 0.903], [0.0, 6.387, 0.903], [-2.555, 3.832, 0.903], [-1.278, 3.832, 1.807], [-1.278, 6.387, 1.807], [-3.832, 3.832, 1.807], [1.278, 3.832, 1.807], [-1.278, 1.278, 1.807], [-1.278, 5.11, 2.71], [-3.832, 2.555, 2.71], [-3.832, 5.11, 2.71], [1.278, 5.11, 2.71], [-1.278, 2.555, 2.71], [-0.0, 2.558, 3.619], [-0.0, 5.108, 3.615], [-2.556, 2.546, 3.613], [-2.554, 5.107, 3.612], [0.0, -0.002, 3.615], [-2.556, 3.827, 4.501], [0.0, 3.836, 4.52], [-2.553, 6.384, 4.509], [-0.0, 6.382, 4.516], [0.006, 1.276, 4.511], [-1.294, 3.822, 5.414], [-3.817, 3.835, 5.414], [-1.276, 1.268, 5.415], [1.285, 3.834, 5.417], [-1.279, 6.383, 5.423], [1.278, 5.107, 6.299], [-3.825, 5.105, 6.314], [-1.286, 2.552, 6.313], [-3.809, 2.565, 6.316], [-1.296, 5.092, 6.315], [-0.0, 2.548, 7.207], [-5.076, 2.59, 7.212], [-0.031, 5.062, 7.213], [-2.574, 5.144, 7.242], [-2.533, 2.51, 7.245], [0.057, 3.774, 8.119], [-0.057, 1.322, 8.119], [-2.536, 6.491, 8.114], [-0.014, 6.272, 8.114], [-2.554, 3.828, 8.098], [1.28, 5.107, 9.488], [0.001, 2.552, 9.791], [-1.276, 6.384, 9.758], [-2.554, 3.831, 9.95], [-1.857, 1.894, 10.48], [-3.251, 5.766, 10.482], [-0.58, 4.546, 10.48], [-4.527, 3.114, 10.481], [-2.554, 3.832, 12.501], [-1.277, 6.387, 12.556], [0.001, 2.554, 12.526], [1.278, 5.109, 12.601], [-4.478, 3.187, 12.754], [-0.63, 4.477, 12.754], [-3.198, 5.753, 12.754], [-1.91, 1.911, 12.754], [0.001, 2.555, 14.6], [-2.554, 3.832, 14.584], [1.278, 5.11, 14.627], [-1.277, 6.387, 14.609], [-3.193, 5.747, 15.854], [-0.64, 4.47, 15.854], [-4.468, 3.195, 15.854], [-1.916, 1.918, 15.853], [0.001, 2.555, 17.622], [-2.554, 3.833, 17.622], [1.278, 5.11, 17.625], [-1.277, 6.388, 17.623], [-3.193, 5.749, 17.983], [-0.638, 4.471, 17.982], [-4.47, 3.194, 17.982], [-1.915, 1.917, 17.981], [0.001, 2.556, 20.051], [-2.555, 3.834, 20.05], [1.278, 5.111, 20.052], [-1.277, 6.388, 20.052], [-3.193, 5.749, 20.411], [-0.638, 4.472, 20.41], [-4.47, 3.195, 20.411], [-1.916, 1.917, 20.408], [0.002, 2.556, 22.179], [-2.555, 3.836, 22.179], [1.279, 5.109, 22.179], [-1.279, 6.388, 22.179], [-3.193, 5.75, 23.449], [-0.638, 4.472, 23.424], [-4.471, 3.195, 23.433], [-1.916, 1.917, 23.406]]}}], "notes_on_the_results": {"notes": ["the search could add or remove atoms at the chemical potentials given, as if from a reservoir, and the interface energy includes what that gained; had the two crystals been their only source, with pure elements left over, the same cells would give 4.72 J/m², or less if those elements reacted in turn"]}, "run_times": ["structure search with the learned potential PET-MAD (159 atoms): 1,281 s on 16 vCPUs (AMD EPYC).", "r²SCAN relaxation in our DFT code (159 atoms): 156 s on 16 vCPUs (AMD EPYC).", "r²SCAN single point in our DFT code (159 atoms): 1,781 s on 16 vCPUs (Intel Xeon)."]}